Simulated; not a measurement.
{"formula": "ZnS", "space_group": "P6_3mc", "property": "point defect", "of": {"defect": "Cu on Zn's site"}, "method": {"name": "HSE06 supercell at one k-point, with the atoms relaxed from where r²SCAN left them after a search in PBEsol, and corrected for its size, with r²SCAN's changes of energy in a larger supercell of 96 atoms", "program": "VASP 6.6.1, with our DFT code for the band gap and the permittivities, and pydefect 0.10.1 for the correction", "known_error": "Only two deep acceptors' levels were checked, which were 0.06 and 0.13 eV deeper than measured; it binds localised holes less deeply than our study in r²SCAN, by up to 2 eV in the widest gaps; those tests had no larger supercell and no relaxation in the hybrid."}, "notes": ["Charges from +3 to −3 were calculated, in a supercell of 48 atoms whose images lie 9.8 Å apart. There, at one mean-value k-point, away from Γ, VASP relaxed 32 defect structures with PBEsol, and then, with r²SCAN, the best at each charge that the defect held. A relaxation stops, often at its first step in the second functional, once it is predicted to gain under 4 meV more in the first or 8 meV in the second, and that gain is counted. One that runs out of steps may have up to 50 meV left. The size correction (after Kumagai and Oba) uses a static permittivity of 8.2 to 8.8 by axis.", "Where Cu has a partly filled d or f shell, its levels are less sure, since its starting structures and spins come from semilocal functionals, and a hybrid too can misplace such a shell.", "Only the nearest neighbours are listed, so longer bonds may be left out.", "The remaining notes are on the crystal's structure and ground state.", "The gap in r²SCAN is typically 20 to 30% too narrow, by our tests."], "caution": "Some of these results are doubtful; see the notes after them.", "structure": {"cell": {"a": 3.806, "c": 6.245}, "sites": [["Zn", "2b", "1/3", "2/3", 0], ["S", "2b", "1/3", "2/3", 0.3743]], "relaxed_in": "r²SCAN", "starting_structure": "a measured one from the Crystallography Open Database"}, "values": {"host_band_gap_eV": 3.44, "stable_charges": [0, -1], "further_charges_may_be_stable": true, "transition_levels": [{"charges": "0/-1", "above_valence_band_eV": 1.07, "below_conduction_band_eV": 2.37}], "capture_of_a_carrier": {"charge_before": 0, "captures": "electron", "zero_phonon_line_eV": 2.37, "relaxation_energy_eV": 0.23, "mean_phonon_energy_meV": 34, "huang_rhys_factor": 6.9, "classical_barrier_to_nonradiative_capture_eV": 4.89, "emission_peak_if_radiative_eV": 2.14, "emission_width_at_300_K_eV": 0.28}}, "measured": ["Measured on ZnS (phase not stated): defect level above the valence band 1.2 eV (for Cu, acceptor, approximate).", "Measured on ZnS (phase not stated): defect level above the valence band 1250 meV (for Cu, acceptor).", "Measured on ZnS (phase not stated): defect level above the valence band 1.15 eV (for Cu, singly charged activator (acceptor), optical)."], "ground_state": {"method": "r²SCAN", "program": "our DFT code", "energy_above_hull_meV_per_atom": 0, "magnetic_order": "none"}, "notes_on_the_results": {"notes": ["VASP then relaxed the perfect cell and six of the defect's structures in HSE06, on the same lattice. The perfect cell's atoms hardly moved. The valence-band top is the perfect cell's highest level, moved by r²SCAN's step from its k-point to the true top, and the gap of 3.4 eV is HSE06's by our DFT code.", "With r²SCAN, VASP also relaxed the states that are stable or nearly so in a larger supercell, of 96 atoms whose images lie 12.5 Å apart, and corrected them likewise. That changed their energies by −0.01 eV at 0 and 0.00 eV at −1. HSE06 wasn't run in that cell, and its energies at those charges are given the same changes.", "As the Fermi level rises through the gap, the defect's charge goes from 0 to −1. (0/−1) lies 1.07 eV above the valence-band top and 2.37 eV below the conduction-band bottom. No positive state was found to be stable in the gap (but no starting structure put a second hole into the first one's distortion).", "Counting from the valence-band top, the study from r²SCAN's energies, in the same gap, has (0/−1) at 1.50 eV. That study's energy at a charge of 0 isn't plain r²SCAN's, whose self-interaction tends to spread a carrier. The trapped hole's energy is taken from its orbital, as calculated in the same structure without that carrier.", "At a charge of −1, it has 4 S at 2.32 Å, where Zn had 4 S at 2.33 Å. At a charge of 0, with one unpaired electron and 61% of the atoms' spin on one Cu, it has 4 S at 2.27 to 2.33 Å, where Zn had 4 S at 2.33 Å.", "The defect's own relaxation in HSE06 gained 0.05 eV at +3, 0.02 eV at 0 and 0.01 eV at −1. With self-interaction taken out, the study in r²SCAN traps a hole 1.50 eV from the valence-band top, at a charge of 0. Methods can differ by half an eV or more on such a carrier, even on one structure.", "At a charge of 0 the defect can capture an electron from the conduction-band bottom, which frees 2.37 eV. The atoms then move, by 1.1 amu^½ Å in mass-weighted distance, and give 0.23 eV to phonons, so the emission peaks at 2.14 eV. Of that relaxation, 0.12 eV is the correction for the cell's size, mostly for the ions' polarisation beyond it. The motion and its forces are only those within the cell. By the forces that set off that motion, the phonons' mean energy is 34 meV, and so the Huang–Rhys factor is 6.9. That makes the band 0.21 eV wide at half its height in the cold, and 0.28 eV at 300 K. The two states' parabolas cross 4.9 eV up, which is the classical barrier to capture without light. Any error in HSE06's gap passes into these energies. Stiff modes rule the phonons' mean energy, so the Huang–Rhys factor is a lower bound. In our one test, HSE06 put the emission of C in GaN 0.6 eV too low.", "These further numbers aren't settled. States at a charge of +2 and +1 aren't counted, since a carrier is held only weakly or loosely, and a distortion that wasn't calculated might trap it. If they are counted, then by HSE06's own states, at +3, +2, +1, 0 and −1, the uncounted state at a charge of +1 misses being stable by 0.14 eV, and the uncounted state at a charge of +2 misses being stable by 0.67 eV. The energy of so spread a hole depends on the cell. At its one k-point, the perfect crystal's highest filled level lies 0.21 eV below the valence-band top, and the hole gains up to 0.14 eV by exchange with itself.", "HSE06 often makes so wide a gap too narrow, by a few tenths of an eV or, in the widest, by over 2 eV, so levels may lie further from one edge or both than is given, and one just inside the true gap may be missed.", "Another form of this crystal is 3 meV per atom lower, so this one may be unstable to a distortion that this supercell can't hold."]}, "run_times": {"this_property": ["Our DFT code, r²SCAN single point (4 atoms, 144 k-points): 4 s on 4 vCPUs (Intel Xeon 6975P-C).", "Our DFT code, HSE06 single point (4 atoms, 144 k-points): 5 s on 16 vCPUs (AMD EPYC).", "Our DFT code, r²SCAN single point with band energies (4 atoms, 320 k-points, bands at 4 k-points): 2 s on 4 vCPUs (AMD EPYC 9R45).", "Our DFT code, r²SCAN DFPT Γ-point phonons, permittivity and Born charges with their ground state (4 atoms, 245 k-points, further k-points of its own for the field's response): 39 s on 4 vCPUs (Intel Xeon Platinum 8488C).", "pydefect, finite-size charge corrections, 48 runs: 2 to 4 s each on 4 vCPUs, summing to 2.2 min.", "Its runs, timed or not, include those on the perfect crystal, and the semilocal search for the defect's structures."]}}